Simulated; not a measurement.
{"formula": "Ba2Cu3O4Cl2", "space_group": "I4/mmm", "property": "relaxed structure and ground state", "method": {"name": "r²SCAN+D3", "program": "dft", "in_general": "The crystal is relaxed with density functional theory in a plane-wave PAW code, using r²SCAN+D3, with spin. That is r²SCAN, a meta-GGA functional, with the D3(BJ) correction for dispersion forces. DFT starts from a learned potential's guess (PET-MAD or PET-OMat) where that lies near the starting structure, and from the starting structure too where the guess goes far. A few collinear magnetic orders are tried wherever a moment survives, and the relaxation keeps the starting symmetry unless such an order lowers it. All this is at 0 K, for perfectly ordered crystals, without zero-point energy, spin–orbit coupling or a Hubbard U. D3 adds an attraction between pairs of atoms, whose strength goes by their elements and their numbers of neighbours. It is used with Becke–Johnson damping and without its three-body term. D4 has one, but its pair terms differ too, since they depend on charges and have other fitted numbers. In the binding between layers, chains or molecules, that difference outweighed the triples in about half of 38 crystals that we compared. For some elements the pairs' strength can change abruptly with the number of neighbours, which put steps of up to 75 meV per atom in the energies of their measured crystals as we scaled the cells. Such steps turned up with Cr, Mn, Fe, Co, Ni, Ge, Mo, Tc, Ru, Pd, In, Sn, W, Re, Tl and Pb, though seldom with some of them.", "caveats": ["The ground state's runs didn't search the filling of the open d or f shell, so a state of lower energy, perhaps with a gap, may have been missed."]}, "values": {"volume_Å3_per_atom": 18.98, "density_g_per_cm3": 4.77, "formation_energy_eV_per_atom": -1.785, "band_gap_eV": 0.0, "magnetic_order": "ferrimagnetic", "net_spin_moment_μB_per_formula_unit": 0.97, "largest_atomic_spin_moment_μB": 0.63}, "structure": {"cell": {"a": 5.49, "c": 13.857}, "sites": [["Ba", "4e", 0, 0, 0.3608], ["Cu", "2a", 0, 0, 0], ["Cu", "4c", 0, 0.5, 0], ["O", "8h", 0.2474, 0.2474, 0], ["Cl", "4d", 0, 0.5, 0.25]], "relaxed_in": "r²SCAN+D3", "starting_structure": "a measured one from the Crystallography Open Database", "before_relaxation": {"space_group": "I4/mmm", "cell": {"a": 5.517, "c": 13.808}, "sites": [["Ba", "4e", 0, 0, 0.36], ["Cu", "2a", 0, 0, 0], ["Cu", "4c", 0, 0.5, 0], ["O", "8h", 0.25, 0.25, 0], ["Cl", "4d", 0, 0.5, 0.25]]}}, "measured": ["Measured at an unlisted temperature: a = 5.517 Å and c = 13.808 Å (Kipka and Müller-Buschbaum, Zeitschrift für anorganische und allgemeine Chemie, 1976; COD 2002172). The relaxed volume is 0.6% smaller. In the measured cell, the relaxed fractional coordinates put every atom within 0.02 Å of its measured place."], "notes_on_the_results": {"notes": ["Relaxed Ba₂Cu₃O₄Cl₂: space group I4/mmm, 11 atoms in the primitive cell, 18.98 Å³ per atom, 4.77 g/cm³", "Neighbours: Ba has 4 O at 2.75 Å and 4 Cl at 3.15 Å. Cu1 has 4 O at 1.92 Å [CuO₄ square]. Cu2 has 4 O at 1.94 Å [CuO₄ square]. O has 3 Cu (1 at 1.92 and 2 at 1.94 Å) and 2 Ba at 2.75 Å. Cl has 4 Ba at 3.15 Å. The shortest Cu–Cu distance is 2.75 Å, Ba–Cu 3.36 Å and Ba–Ba 3.86 Å.", "Formation energy: −1.785 eV per atom, from bcc Ba (space group Im-3m), fcc Cu (space group Fm-3m), O₂ molecules and Cl₂ molecules.", "Magnetism: undecided, since the lowest states are too close to rank with confidence. One has opposed spins and no net moment, and the results here are for another, which is ferrimagnetic, with a net moment of 0.97 μB per formula unit (μ₀M = 0.054 T). Spins are opposed in half of the Cu1–Cu2 pairs at 2.75 Å and in all of the Cu2–Cu2 pairs at 3.88 Å. The pairs that O bridges at over 140° are Cu–O–Cu at 3.88 Å (179°), all opposed. The moments within atomic spheres, whose radii are about 0.4 of each atom's shortest bond and so grow with it, are Cu1 0.63, Cu2 ±0.50, O 0.08 μB.", "This is the lowest state found from 13 collinear starts. On the structure relaxed from parallel spins, rougher runs with fewer k-points give the states these energies in meV per Cu, by the share of pairs that are opposed: this order (half of Cu1–Cu2 at 2.74 Å, all of Cu2–Cu2 at 3.88 Å and all at 6.96 Å), −46; half of Cu1–Cu2 at 2.74 Å, all of Cu2–Cu2 at 3.88 Å and none at 6.96 Å, −45; none of Cu1–Cu2 at 2.74 Å, none of Cu2–Cu2 at 3.88 Å and all at 6.96 Å (0.2 to 0.6 μB on Cu), 0.0; parallel (0.6 μB on only 1/3 of the Cu), 0. With each relaxed and with the full k-points, this state lies 46 meV per Cu below parallel spins. The list leaves out further states, from +4.9 up.", "Band gap (r²SCAN+D3): none, as the valence and conduction bands overlap, by at least 0.13 eV. The density of states at the Fermi level, averaged over about 0.1 eV, is 0.11 per eV per atom. Its spin polarisation is 52%, in favour of the majority spin. It is on the verge of being a half-metal, and isn't counted as one: the minority spin has a gap of 0.59 eV, with the Fermi level within 0.05 eV of its upper edge."]}, "run_times": {"this_calculation": ["r²SCAN+D3 single point, 13 runs: from 7 s (11 atoms, 75 k-points, spin-polarised, light settings) to 22 s (22 atoms, 64 k-points, spin-polarised, light settings) on 4 vCPUs (AMD EPYC), summing to 3.0 min.", "r²SCAN+D3 single point, 6 runs (spin-polarised): from 13 s (22 atoms, 64 k-points, light settings) to 26 s (11 atoms, 512 k-points) on 16 vCPUs, summing to 2.0 min.", "r²SCAN+D3 relaxation, 3 runs (spin-polarised, 5 steps): from 11 s (11 atoms, 200 k-points) to 22 s (22 atoms, 100 k-points) on 16 vCPUs, summing to 55 s.", "r²SCAN+D3 single point with band energies, 4 runs (11 atoms, 512 k-points, spin-polarised): from 15 s (bands at 15 k-points) to 48 s (bands at 184 k-points) on 16 vCPUs, summing to 2.0 min.", "s-dftd3, D3 dispersion energies at several volumes (11 atoms): 1 s on 4 vCPUs (Intel Xeon).", "Together these used 90 vCPU-minutes."]}}